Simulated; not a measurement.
{"formula": "C22H34CoN2O20Zn", "space_group": "P-1", "property": "effective masses", "method": {"name": "r²SCAN+U+rVV10 without spin–orbit coupling or phonons, as the bare bands' conductivity masses, averaged over each edge's carriers at 300 K", "program": "The DFT code and BoltzTraP2 26.3.1"}, "notes": ["A carrier's mass is the harmonic mean over directions.", "The distance to the next band is the least at one k-point, among the states within 0.1 eV of the edge.", "A density-of-states mass is that of one band with both spins which would hold as many carriers.", "The moments are held in their order, which a real crystal may have lost at 300 K. Another order, even of nearly the same energy, can halve or double a heavy mass.", "Values are capped at 50 mₑ. A heavier mass is only rough, and the interpolation's noise can make it far too light.", "These masses can depend strongly on the U, and with the same U two codes differed by a quarter in one of our tests. Real carriers in such a crystal may hop as small polarons, which are left out.", "Coordinates of k are in the reciprocal axes of the conventional cell.", "The remaining notes are on the crystal's structure and ground state.", "In our tests on oxides, the gap in r²SCAN with a U missed measured ones by 0.5 eV on average, and was about as often too wide as too narrow.", "r²SCAN+U+rVV10 can choose the wrong magnetic order, or give one to a crystal that really has none."], "caution": "Some of these results are doubtful; see the notes after them.", "values": {"electron_mass_mₑ": 9.2, "electron_masses_by_direction_mₑ": {"at 3° from a": 5.7, "at 9° from [01−1]": 10, "at 9° from [011]": 20}, "electron_density_of_states_mass_mₑ": 6.1, "effective_density_of_conduction_states_at_300_K_per_cm3": 3.8e+20, "conduction_bottom_at": "zone-boundary point k = (0.5, 0, 0)", "distance_to_the_next_conduction_band_of_its_spin_eV": 0.01, "distance_to_the_conduction_bottom_of_the_other_spin_eV": 0.0, "hole_mass_mₑ": "over 50", "hole_masses_by_direction_mₑ": {"at 21° from [1−1−1]": "over 50", "at 26° from [101]": "over 50", "at 18° from b": "over 50"}, "hole_density_of_states_mass_mₑ": 9.8, "effective_density_of_valence_states_at_300_K_per_cm3": 7.8e+20, "valence_top_at": "zone-boundary point k = (0.5, −0.5, 0.5)", "distance_to_the_next_valence_band_of_its_spin_eV": 0.17, "distance_to_the_valence_top_of_the_other_spin_eV": 0.13}, "structure": {"cell": {"a": 7.009, "b": 10.473, "c": 10.41, "alpha": 111.1, "beta": 90.11, "gamma": 102.24}, "sites": [["N", "2i", 0.0189, 0.0188, 0.6435], ["H", "2i", 0.0404, 1.0059, 0.2745], ["H", "2i", 0.0883, 0.1899, 0.4916], ["H", "2i", 0.0857, 0.3238, 0.8329], ["H", "2i", 0.1346, 0.8215, 0.3277], ["H", "2i", 0.156, 0.0893, 0.6787], ["H", "2i", 0.1583, 0.85, 0.5763], ["H", "2i", 0.1632, 0.8074, 0.7957], ["H", "2i", 0.2633, 0.9942, 0.4335], ["H", "2i", 0.2635, 0.4049, 0.3325], ["H", "2i", 0.2676, 0.146, 0.1817], ["H", "2i", 0.2895, 0.9653, 0.8325], ["H", "2i", 0.3189, 0.398, 0.4757], ["H", "2i", 0.3255, -0.0036, 0.1524], ["H", "2i", 0.33, 0.7644, 0.9448], ["H", "2i", 0.4095, 0.5604, 0.2243], ["H", "2i", 0.4377, 0.2701, 0.5904], ["H", "2i", 0.4281, 0.6317, 0.4734], ["Zn", "1a", 0, 0, 0], ["Co", "1g", 0, 0.5, 0.5], ["C", "2i", 0.05, 0.8885, 0.5341], ["C", "2i", 0.1215, 0.919, 0.4091], ["C", "2i", 0.1201, 0.5301, 0.7358], ["C", "2i", 0.1664, 0.423, 0.9066], ["C", "2i", 0.1977, 0.5426, 0.8736], ["C", "2i", 0.207, 0.2975, 0.064], ["C", "2i", 0.2392, 0.4292, 0.0335], ["C", "2i", 0.3019, 0.6705, 0.9694], ["C", "2i", 0.346, 0.5566, 0.1278], ["C", "2i", 0.3771, 0.6779, 0.0966], ["C", "2i", 0.4937, 0.1867, 0.8082], ["O", "2i", 0.0239, 0.4125, 0.6524], ["O", "2i", 0.1095, 0.1863, 0.9725], ["O", "2i", 0.1505, 0.6359, 0.6993], ["O", "2i", 0.161, 0.9074, 0.8389], ["O", "2i", 0.216, 0.0441, 0.1622], ["O", "2i", 0.2599, 0.4541, 0.4338], ["O", "2i", 0.2807, 0.304, 0.1778], ["O", "2i", 0.3893, 0.1895, 0.7105], ["O", "2i", 0.4499, 0.2974, 0.5095], ["O", "2i", 0.4913, 0.0773, 0.8337]], "relaxed_in": "r²SCAN+U+rVV10 (U = 2.3 eV on Co)", "starting_structure": "a measured one from the Crystallography Open Database"}, "ground_state": {"method": "r²SCAN+U+rVV10", "program": "dft", "energy_above_hull_meV_per_atom": 106, "magnetic_order": "ferromagnetic", "kind_of_order_is_decided_in_this_method": false}, "notes_on_the_results": {"notes": ["The valence band comes within 0.02 eV of its top at the zone-boundary point k = (0.5, 0, 0) too.", "Holes, whose edge lies at the zone-boundary point k = (0.5, −0.5, 0.5): 59 mₑ at 21° from [1−1−1], 69 at 26° from [101] and 230 at 18° from b, with a harmonic mean of 84. Their band comes within 0.02 eV of that edge at the zone-boundary point k = (0.5, 0, 0), where the gap counts as direct. Their density-of-states mass, that of one band with both spins which would hold as many carriers as all their valleys do, is 9.85 mₑ. At the edge's own wavevector, the next band of its spin lies 0.17 eV lower. Among the states within 0.1 eV of the edge, that vertical distance is no smaller. The other spin's edge lies about 0.13 eV lower.", "HSE06 puts a band edge in another valley, so the masses may differ from these.", "HSE06 puts the valence top in the other spin, so the holes' masses may differ from these.", "The remaining notes are on the crystal's structure and ground state.", "Its volume ends 5% smaller than in the measured structure from which it began. The calculation leaves out thermal and zero-point expansion.", "The magnetic order is undecided, since the lowest states are too close to rank with confidence. The spins lie 7.0 Å or more apart and hardly couple, so they would be paramagnetic at all but the lowest temperatures."], "on_the_method": {"known_error": "We have no test on magnets or on bands as narrow as its electrons' and holes', whose masses depend strongly on the functional and the U, and whose real carriers often hop as small polarons."}}, "run_times": {"this_property": ["r²SCAN+U+rVV10 single point with band energies, 4 runs (80 atoms, 72 k-points, spin-polarised): from 84 s (bands at 42 k-points) to 4.9 min (bands at 320 k-points) on 16 vCPUs (AMD EPYC), summing to 13 min.", "BoltzTraP2, band interpolation and Boltzmann transport (80 atoms, 14 bands, 245 irreducible k-points): 6 s on 4 vCPUs (AMD EPYC).", "Together these used 3.5 vCPU-hours."]}}